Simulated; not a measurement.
{"material": "amorphous Mg₀.₇B₀.₃O₁.₁₅ on monolayer WS₂", "family": "amorphous insulators on monolayer channels", "design": {"channel": "WS2", "host": "Mg", "guest": "B", "share": 0.3, "nitrogen": 0}, "what": "one cell of amorphous Mg₀.₇B₀.₃O₁.₁₅", "formula": "Mg42B18O69", "method": "Quenched from the melt with the learned potential PET-MAD, which also gave the vibrations, and relaxed with its cell in r²SCAN (our DFT code). The gap with vibrations is from one snapshot, so its difference from the gap at rest is noisy. A gap is at Γ. It passes over one filled level for every 20 anions, and up to as many empty ones that are spread over fewer than ten atoms. The optical permittivity is from r²SCAN in VASP.", "check_against_measurements": {"summary": "This method failed its check, against 20 barriers for holes by photoemission on MoS₂ and WS₂ of one or more layers. A change of insulator was 1.31 eV off (root mean square), where 0.5 was allowed and predicting no change gives 1.28. The values were 1.0 eV off, and the worst, one each of TiO₂ and ZnO, 2.5 eV. Three changes of channel on silica were 0.95 eV off, against 0.57. Six conduction edges by internal photoemission were from 0.4 eV too low to 1.4 eV too high. These figures are from before hydrogen was tethered to the anions in the melt. The channel's gap, which the barrier for electrons subtracts, is unchecked, as are the density, the permittivity and the bonds.", "properties": {}}, "caveats": ["By our own rule, a cell is partly crystallised if its cations' strongest Bragg peak is over half a perfect crystal's. Glassy ones have 0.15 to 0.4 of it, and some lie between.", "The hybrid's gaps of these glasses can miss those of real films by about 2 eV either way. Silica's is 9.9 eV against a measured 8.9 (Afanas'ev and Stesmans, 2000)."], "quench_ps": 14.7, "partly_crystallised": false, "density_g_cm3": 2.7, "optical_permittivity_zz": 2.61, "gap_ev": {"r2scan": 4.196, "hse06": 5.294, "dielectric_dependent_pbe0": 7.33, "dielectric_dependent_pbe0_with_vibrations": 6.94}, "cations": {"B": {"anions_around": 3.167, "median_bond_angstrom": 1.383}, "Mg": {"anions_around": 4.762, "median_bond_angstrom": 2.03}}, "largest_force_left_ev_angstrom": 0.038, "structure_from_learned_potential": {"lattice_angstrom": [[11.312, 0.0, 0.0], [0.0, 11.312, 0.0], [0.0, 0.0, 11.312]], "sites_fractional": [["O", 0.4434, 0.2914, 0.1893], ["O", 0.8827, 0.6744, 0.4927], ["O", 0.5889, 0.4889, 0.5177], ["Mg", 0.9108, 0.0229, 0.0058], ["O", 0.569, 0.9212, 0.9396], ["Mg", 0.4939, 0.7221, 0.8338], ["O", 0.8505, 0.9406, 0.5107], ["O", 0.6556, 0.7636, 0.7611], ["Mg", 0.2371, 0.641, 0.8872], ["O", 0.3231, 0.2398, 0.3571], ["O", 0.3058, 0.5716, 0.4521], ["O", 0.4499, 0.3532, 0.587], ["O", 0.6723, 0.8329, 0.2295], ["O", 0.8827, 0.1486, 0.1212], ["Mg", 0.1002, 0.7469, 0.1262], ["O", 0.0249, 0.9178, 0.0924], ["O", 0.4979, 0.2649, 0.9327], ["Mg", 0.9702, 0.2031, 0.7922], ["O", 0.7529, 0.2421, 0.2568], ["Mg", 0.6137, 0.2555, 0.1419], ["Mg", 0.6612, 0.2606, 0.8523], ["Mg", 0.6644, 0.5097, 0.9392], ["O", 0.2354, 0.9425, 0.0796], ["Mg", 0.9234, 0.6147, 0.0214], ["Mg", 0.5405, 0.4655, 0.6871], ["B", 0.8219, 0.1452, 0.2255], ["Mg", 0.0273, 0.2365, 0.1104], ["Mg", 0.8026, 0.3624, 0.3698], ["B", 0.8087, 0.9205, 0.6223], ["O", 0.3468, 0.7854, 0.9002], ["O", 0.2756, 0.479, 0.2163], ["B", 0.7763, 0.7304, 0.7583], ["B", 0.5164, 0.397, 0.4951], ["B", 0.8913, 0.3761, 0.9446], ["O", 0.9411, 0.2605, 0.4693], ["Mg", 0.4155, 0.5111, 0.3271], ["O", 0.5647, 0.124, 0.8029], ["Mg", 0.8194, 0.4556, 0.7281], ["Mg", 0.2662, 0.2985, 0.1996], ["B", 0.1679, 0.0851, 0.6123], ["O", 0.5205, 0.1497, 0.3158], ["O", 0.8684, 0.7966, 0.2759], ["O", 0.4674, 0.0938, 0.5132], ["Mg", 0.5906, 0.9575, 0.7589], ["O", 0.1284, 0.8335, 0.2877], ["B", 0.0413, 0.9959, 0.7702], ["Mg", 0.2842, 0.8604, 0.748], ["O", 0.8439, 0.4871, 0.9265], ["Mg", 0.3574, 0.2227, 0.5273], ["B", 0.4767, 0.1562, 0.88], ["B", 0.4424, 0.2559, 0.3096], ["Mg", 0.2936, 0.8664, 0.2246], ["O", 0.8503, 0.8113, 0.6723], ["O", 0.2139, 0.7047, 0.7004], ["Mg", 0.1541, 0.3923, 0.9243], ["Mg", 0.5181, 0.777, 0.3295], ["Mg", 0.5517, 0.731, 0.6149], ["O", 0.3788, 0.0855, 0.9023], ["B", 0.8953, 0.69, 0.6104], ["B", 0.293, 0.5727, 0.1399], ["O", 0.3453, 0.8418, 0.3935], ["O", 0.5759, 0.9656, 0.3887], ["O", 0.0981, 0.3023, 0.2511], ["O", 0.5018, 0.3613, 0.3782], ["Mg", 0.9104, 0.0865, 0.4536], ["Mg", 0.7379, 0.8697, 0.3989], ["O", 0.4543, 0.8663, 0.6787], ["O", 0.1868, 0.4388, 0.5531], ["O", 0.1059, 0.5517, 0.3899], ["Mg", 0.0962, 0.4739, 0.2363], ["Mg", 0.1449, 0.3495, 0.6882], ["B", 0.1951, 0.5145, 0.4631], ["Mg", 0.7279, 0.5886, 0.4753], ["O", 0.0074, 0.6026, 0.1755], ["O", 0.4508, 0.8678, 0.1565], ["O", 0.511, 0.6227, 0.2422], ["Mg", 0.4031, 0.9346, 0.5303], ["Mg", 0.2148, 0.7054, 0.3753], ["O", 0.0587, 0.0698, 0.6687], ["O", 0.0677, 0.0518, 0.3897], ["B", 0.5254, 0.0732, 0.4115], ["O", 0.3438, 0.5563, 0.0314], ["Mg", 0.2343, 0.1699, 0.938], ["O", 0.6162, 0.0827, 0.0755], ["O", 0.1057, 0.1007, 0.0344], ["Mg", 0.703, 0.7814, 0.967], ["Mg", 0.1615, 0.9173, 0.4431], ["O", 0.9597, 0.3372, 0.6726], ["O", 0.7613, 0.9456, 0.0021], ["Mg", 0.9827, 0.9348, 0.2693], ["O", 0.7771, 0.6918, 0.1113], ["Mg", 0.1191, 0.2188, 0.4029], ["O", 0.5789, 0.6573, 0.9699], ["O", 0.8137, 0.4069, 0.5442], ["B", 0.125, 0.9861, 0.069], ["O", 0.8407, 0.2788, 0.8892], ["O", 0.9532, 0.0363, 0.8395], ["Mg", 0.3941, 0.9303, 0.9931], ["Mg", 0.0056, 0.7627, 0.8286], ["O", 0.1102, 0.9019, 0.7922], ["O", 0.6606, 0.4196, 0.7897], ["O", 0.9963, 0.3705, 0.0058], ["O", 0.6292, 0.7389, 0.4641], ["O", 0.7833, 0.5246, 0.3186], ["O", 0.2416, 0.9914, 0.5926], ["O", 0.258, 0.3122, 0.0313], ["O", 0.6183, 0.4221, 0.0794], ["Mg", 0.4258, 0.384, 0.0363], ["B", 0.7747, 0.7748, 0.2011], ["O", 0.0805, 0.6801, 0.9589], ["Mg", 0.4595, 0.6986, 0.0884], ["B", 0.9079, 0.3345, 0.5619], ["O", 0.7358, 0.9904, 0.6791], ["B", 0.6499, 0.9904, 0.0026], ["O", 0.4571, 0.61, 0.7043], ["O", 0.1287, 0.7673, 0.5185], ["O", 0.8026, 0.623, 0.6812], ["Mg", 0.932, 0.637, 0.3312], ["O", 0.8378, 0.7269, 0.8696], ["O", 0.1927, 0.1982, 0.5747], ["Mg", 0.2992, 0.5544, 0.6556], ["O", 0.011, 0.676, 0.6693], ["Mg", 0.5741, 0.9814, 0.211], ["B", 0.1186, 0.7179, 0.6249], ["O", 0.2675, 0.685, 0.1798], ["O", 0.8353, 0.0492, 0.2989], ["Mg", 0.6656, 0.5522, 0.1916], ["O", 0.1319, 0.2489, 0.8255], ["O", 0.2203, 0.4831, 0.797]]}, "structure_after_r2scan": {"lattice_angstrom": [[11.164, -0.23, -0.153], [-0.23, 11.055, -0.384], [-0.153, -0.384, 11.578]], "sites_fractional": [["O", 0.4337, 0.2598, 0.1845], ["O", 0.8707, 0.7118, 0.4862], ["O", 0.574, 0.4885, 0.5169], ["Mg", 0.9172, 0.0128, 0.9996], ["O", 0.5689, 0.9178, 0.9315], ["Mg", 0.5054, 0.7218, 0.8428], ["O", 0.8221, 0.9809, 0.5228], ["O", 0.6507, 0.7767, 0.7561], ["Mg", 0.2467, 0.6378, 0.92], ["O", 0.32, 0.2117, 0.3528], ["O", 0.3087, 0.58, 0.4622], ["O", 0.4476, 0.3285, 0.5701], ["O", 0.691, 0.8007, 0.243], ["O", 0.8957, 0.1547, 0.1073], ["Mg", 0.1038, 0.7452, 0.1379], ["O", 0.0331, 0.9123, 0.0878], ["O", 0.4093, 0.2539, 0.9118], ["Mg", 0.9674, 0.1963, 0.7783], ["O", 0.7624, 0.2504, 0.2404], ["Mg", 0.6083, 0.2462, 0.1442], ["Mg", 0.6858, 0.2169, 0.7814], ["Mg", 0.6498, 0.4782, 0.9306], ["O", 0.2478, 0.9418, 0.0914], ["Mg", 0.9407, 0.5766, 0.0364], ["Mg", 0.5261, 0.4488, 0.6812], ["B", 0.8276, 0.1518, 0.202], ["Mg", 0.0453, 0.2484, 0.0934], ["Mg", 0.813, 0.3701, 0.362], ["B", 0.7976, 0.9613, 0.6343], ["O", 0.3581, 0.776, 0.9146], ["O", 0.2914, 0.4763, 0.2306], ["B", 0.7734, 0.7551, 0.7506], ["B", 0.5085, 0.3837, 0.4865], ["B", 0.8815, 0.3738, 0.928], ["O", 0.9293, 0.2713, 0.4622], ["Mg", 0.4292, 0.5217, 0.3474], ["O", 0.5409, 0.1249, 0.8049], ["Mg", 0.809, 0.4733, 0.7214], ["Mg", 0.2621, 0.2864, 0.2105], ["B", 0.1626, 0.0998, 0.6114], ["O", 0.5264, 0.138, 0.3178], ["O", 0.895, 0.7944, 0.2727], ["O", 0.4792, 0.075, 0.5065], ["Mg", 0.5855, 0.9554, 0.7634], ["O", 0.1415, 0.8473, 0.2902], ["B", 0.0502, 0.9955, 0.7773], ["Mg", 0.2988, 0.8736, 0.7822], ["O", 0.8325, 0.4855, 0.9089], ["Mg", 0.3487, 0.1863, 0.5188], ["B", 0.4396, 0.1433, 0.8646], ["B", 0.4399, 0.2342, 0.306], ["Mg", 0.3135, 0.8729, 0.2322], ["O", 0.8334, 0.8452, 0.6674], ["O", 0.2096, 0.7235, 0.6993], ["Mg", 0.1482, 0.4017, 0.929], ["Mg", 0.5281, 0.7812, 0.3302], ["Mg", 0.5371, 0.7203, 0.6161], ["O", 0.3548, 0.0461, 0.8785], ["B", 0.8864, 0.7231, 0.6047], ["B", 0.3043, 0.5691, 0.1563], ["O", 0.3673, 0.8345, 0.3911], ["O", 0.6063, 0.9617, 0.3816], ["O", 0.0931, 0.301, 0.2578], ["O", 0.4957, 0.3533, 0.3685], ["Mg", 0.8823, 0.097, 0.426], ["Mg", 0.751, 0.8404, 0.4208], ["O", 0.446, 0.8636, 0.6817], ["O", 0.176, 0.463, 0.5684], ["O", 0.1045, 0.5589, 0.4003], ["Mg", 0.1116, 0.4737, 0.2486], ["Mg", 0.1398, 0.3598, 0.6922], ["B", 0.1942, 0.5285, 0.4765], ["Mg", 0.7227, 0.587, 0.4803], ["O", 0.0191, 0.5935, 0.1876], ["O", 0.4735, 0.8652, 0.1596], ["O", 0.5139, 0.616, 0.2392], ["Mg", 0.3946, 0.9249, 0.5385], ["Mg", 0.2271, 0.7153, 0.3785], ["O", 0.0654, 0.0643, 0.6753], ["O", 0.0448, 0.0582, 0.389], ["B", 0.5383, 0.0589, 0.4067], ["O", 0.3454, 0.5481, 0.0455], ["Mg", 0.2374, 0.1775, 0.931], ["O", 0.6153, 0.0777, 0.0778], ["O", 0.1187, 0.094, 0.0286], ["Mg", 0.7284, 0.7601, 0.9743], ["Mg", 0.141, 0.9325, 0.4422], ["O", 0.9459, 0.3392, 0.6692], ["O", 0.7593, 0.9334, 0.0248], ["Mg", 0.99, 0.9446, 0.2543], ["O", 0.7977, 0.6745, 0.1091], ["Mg", 0.1045, 0.2272, 0.4059], ["O", 0.5898, 0.6437, 0.9662], ["O", 0.8117, 0.4246, 0.5397], ["B", 0.1378, 0.983, 0.0679], ["O", 0.8385, 0.2673, 0.8729], ["O", 0.9559, 0.033, 0.838], ["Mg", 0.4057, 0.9312, 0.0097], ["Mg", 0.0212, 0.7565, 0.8384], ["O", 0.1231, 0.9095, 0.807], ["O", 0.6549, 0.3937, 0.7694], ["O", 0.9826, 0.3856, 0.0005], ["O", 0.6185, 0.7316, 0.4725], ["O", 0.7825, 0.5308, 0.3212], ["O", 0.2465, 0.0215, 0.5713], ["O", 0.2207, 0.3171, 0.0512], ["O", 0.6034, 0.4065, 0.0736], ["Mg", 0.4125, 0.3717, 0.048], ["B", 0.7962, 0.7577, 0.2048], ["O", 0.0816, 0.6692, 0.9697], ["Mg", 0.4755, 0.6932, 0.0891], ["B", 0.8992, 0.3451, 0.5586], ["O", 0.7377, 0.0386, 0.7062], ["B", 0.6494, 0.9821, 0.0061], ["O", 0.4568, 0.6008, 0.7142], ["O", 0.1358, 0.7847, 0.5178], ["O", 0.7978, 0.6444, 0.6667], ["Mg", 0.9432, 0.6389, 0.3401], ["O", 0.8445, 0.7515, 0.8534], ["O", 0.1754, 0.2158, 0.5756], ["Mg", 0.2881, 0.5713, 0.6764], ["O", 0.0034, 0.7138, 0.6611], ["Mg", 0.6322, 0.9706, 0.2148], ["B", 0.1187, 0.7428, 0.6223], ["O", 0.2701, 0.6829, 0.1915], ["O", 0.8245, 0.0492, 0.2655], ["Mg", 0.6659, 0.5453, 0.1894], ["O", 0.127, 0.2569, 0.8245], ["O", 0.2149, 0.495, 0.8089]]}, "run_times": ["r²SCAN and HSE06 on the channel in our DFT code, 2 runs (3 to 12 atoms): 22 to 28 s each on 16 vCPUs (AMD EPYC, Intel Xeon).", "melt, quench and vibrations of the glass with PET-MAD, 6 runs (129 atoms): 2,353 to 2,825 s each on 4 vCPUs (AMD EPYC).", "r²SCAN relaxation of the glass in our DFT code, 6 runs (129 atoms): 136 to 597 s each on 16 vCPUs (AMD EPYC, Intel Xeon).", "levels of the glass in our DFT code, once with HSE06 and twice with dielectric-dependent PBE0, 6 runs (129 atoms): 251 to 660 s each on 16 vCPUs (Intel Xeon).", "melt and quench of the film with PET-MAD, 16 runs (156 atoms): 1,926 to 3,214 s each on 4 vCPUs (AMD EPYC).", "relaxation of the sheet on the film with PET-MAD and D3, 16 runs (192 atoms): 480 to 947 s each on 4 vCPUs (AMD EPYC, Intel Xeon).", "r²SCAN+rVV10 relaxation of the stack in our DFT code, 16 runs (192 atoms): 54 to 220 s each on 16 vCPUs (AMD EPYC, Intel Xeon)."]}